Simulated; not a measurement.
{"property": "formation energy and charge levels of a defect in a 2D semiconductor or insulator", "host": "monolayer SnSe (puckered)", "formula": "SnSe", "defect": "an adatom of N", "symbol": "N_ad", "series": ["Adatoms on monolayer SnSe, with what is put in changing", "Monolayers with N as an adatom, with the host changing"], "method": "Plane-wave PAW DFT in our DFT code, on a free-standing monolayer that repeats only in its plane, with no symmetry and no vibrations. r²SCAN+rVV10 made 98 rough relaxations in a cell of 48 sites at one k-point, from different sites, remade bonds, random moves and net spins, and from the lowest neutral shapes among 120 relaxations in a learned potential. The search had no starts from the learned potential PET-MAD. In 3,051 other cases its starts gave a neutral form over 0.1 eV (4% of a typical gap) below the other first starts' in 1.0%, and such a form of another defect in 2.4%. That test covered only neutral states. r²SCAN+rVV10 relaxed the lowest few at each charge in the main cell of 100 sites at Γ, and HSE06, which has no dispersion here, relaxed the lowest few of those, and each charge's shape at the next. r²SCAN+rVV10 also tried HSE06's lowest. rev-vdW-DF2 relaxed only r²SCAN+rVV10's lowest, or failing that HSE06's. Each of these three functionals has its own lattice, which is held. Forces were brought under 0.025 eV/Å. The charges from −2 to +2 were tried. The screened hybrid is a single point on HSE06's structure. It is r²SCAN with a share of exact exchange that follows the sheet's calculated screening, from 7% at short range to 100% at long range. Spin–orbit coupling is only in the values that name it, which are single points with any moment along the normal. Each listed charge's lowest state in the main cell was tested by our DFT code's search for lower electronic states. A charged cell is corrected to a lone defect by our own form of the dielectric-slab correction (after Komsa and others, Phys. Rev. X 4, 031044), with r²SCAN+rVV10's static polarisabilities and the far atoms' potentials.", "lab_check_and_known_error": "This kind missed its lab check for levels, sites and ionisation energies, and passed it for the type of doping. The levels were measured by tunnelling in Mo and W dichalcogenides on substrates, while these sheets are free, and are themselves uncertain by 0.1 to 0.35 eV. With spin–orbit shifts added, HSE06's one-electron levels missed 21 measured depths by 0.30 eV on average (14% of the gap, against a mark of 10%), mostly by being shallower, and ordered 87% of clearly different pairs rightly. Its charge transition levels missed 12 by 0.29 eV (15%), the screened hybrid's by 0.27 (14%), and both ordered only 55% rightly. HSE06 had the measured type of doping in 24 of 26 cases, and the site, shape or spin in 10 of 14, some of them measured on thicker crystals, and two hosts' ionisation energies missed by 3% on average. Before doubtful measurements were set aside those were 25 of 29, 10 of 15 and, for three hosts, 6%. No formation energy was checked against a measurement. In r²SCAN+rVV10, and mostly in Mo and W dichalcogenides, a cell about twice as large moved formation energies and levels by 0.02 eV on average (under 1% of the mean energy or gap), though a shallow carrier's can move by 0.2. In that functional VASP repeated 49 formation energies to 0.02 eV on average (0.7% of their mean size), and 99 levels to under 0.01 eV (0.3% of the gap). In 59 cases from across this kind, a search with three times the starts found an HSE06 state that was over 0.1 eV lower (4% of a typical gap) at 10 of 195 charges, by up to 0.85 eV, though at none in a Mo or W dichalcogenide.", "definitions": "A defect counts as named while its guests stay near their sites and no other atom leaves its own by most of a bond. Other defects of the same atoms, such as swaps, weren't searched in full. Charge transition levels are thermodynamic, between the lowest shapes and spins found at each charge, and include the weakly screened energy of charging a sheet in vacuum. Of the band gaps, only the screened hybrid's and G₀W₀'s have that energy too, so a level just beyond another method's edge (a negative depth) can be inside a free sheet's gap. The screened hybrid's depths can be a few tenths of an eV too large, as its gap is mostly wider than G₀W₀'s and lacks spin–orbit coupling. A substrate or a dielectric would narrow the gap, and make donors and acceptors shallower. A carrier spreads over the cell if its mean weight on the outer half of the atoms is over 60% of that on all. A charge that is only such a carrier isn't counted, and a method that doesn't hold a charge has no value for its levels. A defect that is positive at mid-gap acts as a donor, and one that is negative as an acceptor, while a neutral one may still be a deep trap. There two charges are given where a level lies within 0.1 eV, and a neutral defect's spread carrier counts as given up. The screening length is 2π times the in-plane polarisability. One-electron levels are Kohn–Sham eigenvalues above that method's valence band, aligned by the far atoms with no charge correction. They're among the ten bands on either side of the last filled one, less those that spread over the cell. Without spin or spin–orbit coupling each holds two electrons. HSE06's solid reservoirs have r²SCAN+rVV10's cells, which are scaled to its own minimum unless they hold layers, chains or molecules. In a limit that is rich in one of the host's elements, the monolayer sets the other's, and no further compound is considered. A method in which the monolayer is unstable against its elements has no such limits. Heights count from the bent sheet, and nearest atoms are in Å from the defect's middle, with z along the normal. Moments are Hirshfeld's. A small v is a vacancy.", "notes": ["In HSE06 and r²SCAN+rVV10 neutral N_ad is metastable, since the same atoms are lower as another defect, which is described at the end. No barrier between them was calculated, and no other neutral value is of that form.", "At the charge +2, r²SCAN+rVV10 didn't hold a further hole at the defect.", "In r²SCAN+rVV10 the level to the charge -2 lies well inside the conduction band, and isn't listed."], "host_values": {"lattice_constants_Å": {"HSE06": [4.196, 4.51], "r²SCAN+rVV10": [4.168, 4.492], "rev-vdW-DF2": [4.267, 4.393]}, "bonds_in_HSE06_Å": {"Sn–Se": [2.69, 2.82]}, "band_gap_eV": {"HSE06": 1.6, "screened hybrid": 2.19, "r²SCAN+rVV10": 1.39, "rev-vdW-DF2": 1.01, "r²SCAN+rVV10 with spin–orbit coupling": 1.3, "G₀W₀ from r²SCAN, on HSE06's structure": 2.22}, "valence_band_from_the_vacuum_eV": {"HSE06": -4.77, "screened hybrid": -5.08, "r²SCAN+rVV10": -4.65, "rev-vdW-DF2": -4.53, "r²SCAN+rVV10 with spin–orbit coupling": -4.64}, "static_screening_length_in_r²SCAN+rVV10_Å": 116.7, "carriers_trapped_by_the_perfect_sheet": {"about": "In the same cells and methods, the sheet with no defect was searched for a pair of holes or of electrons that traps itself, from joined atoms and broken bonds, and in HSE06 for a single carrier, from a few distortions. A positive depth means that they are lower trapped than in the band, and a negative one that the state is metastable. No barrier to trapping was calculated, and none of this was checked against a measurement.", "states": [{"carriers": "two electrons", "structure_in_HSE06": "Of the host's atoms, these have drawn together: Se–Sn from 3.37 to 2.87 Å, Se–Sn from 3.37 to 2.95 Å and Sn–Sn from 4.20 to 3.13 Å. Of the host's atoms, these have drawn apart: Se–Sn from 2.82 to 3.43 Å (×2). The sheet bends by 0.4 Å across the cell.", "transition": "(0/-2)", "below_the_conduction_band_eV": {"HSE06": -0.22, "screened hybrid": 0.1, "r²SCAN+rVV10": -0.31}}]}, "formation_energy_eV_per_formula_unit": {"HSE06": -0.79, "r²SCAN+rVV10": -0.65, "rev-vdW-DF2": -0.69}}, "formation_energy_when_neutral_eV": {"caution": "Some of these results are doubtful; see the notes after them.", "from N₂ gas": {"HSE06": 2.76, "r²SCAN+rVV10": 2.41, "rev-vdW-DF2": 2.31}, "notes_on_the_results": {"caution": ["At the charge 0 the same atoms were 0.3 eV lower as another defect, in HSE06, which isn't counted."]}}, "energy_released_as_the_free_neutral_atom_joins_the_sheet_eV": {"HSE06": 2.14, "r²SCAN+rVV10": 2.38, "rev-vdW-DF2": 2.85}, "charge_with_the_Fermi_level_at_mid_gap": {"HSE06": "-1", "screened hybrid": "-1", "r²SCAN+rVV10": "-1", "rev-vdW-DF2": "-1"}, "charges_stable_within_the_gap": {"HSE06": [1, -1], "screened hybrid": [1, -1]}, "charge_transition_levels": [{"transition": "(+1/0)", "caution": "Some of these results are doubtful; see the notes after them.", "from_the_vacuum_eV": {"HSE06": -4.31, "screened hybrid": -4.4, "r²SCAN+rVV10": -4.41, "rev-vdW-DF2": -4.52, "r²SCAN+rVV10 with spin–orbit coupling": -4.42}, "above_the_valence_band_eV": {"HSE06": 0.46, "screened hybrid": 0.69, "r²SCAN+rVV10": 0.25, "rev-vdW-DF2": 0.02, "r²SCAN+rVV10 with spin–orbit coupling": 0.23}, "below_the_conduction_band_eV": {"HSE06": 1.14, "screened hybrid": 1.5, "r²SCAN+rVV10": 1.14, "rev-vdW-DF2": 0.99, "r²SCAN+rVV10 with spin–orbit coupling": 1.07}, "notes_on_the_results": {"caution": ["At the charge 0 the same atoms were 0.3 eV lower as another defect, in HSE06, which isn't counted. In HSE06 the charge 0 is never the lowest (negative U)."]}}, {"transition": "(0/-1)", "caution": "Some of these results are doubtful; see the notes after them.", "from_the_vacuum_eV": {"HSE06": -4.45, "screened hybrid": -4.48, "r²SCAN+rVV10": -4.4, "rev-vdW-DF2": -4.35, "r²SCAN+rVV10 with spin–orbit coupling": -4.41}, "above_the_valence_band_eV": {"HSE06": 0.32, "screened hybrid": 0.6, "r²SCAN+rVV10": 0.25, "rev-vdW-DF2": 0.19, "r²SCAN+rVV10 with spin–orbit coupling": 0.24}, "below_the_conduction_band_eV": {"HSE06": 1.28, "screened hybrid": 1.59, "r²SCAN+rVV10": 1.13, "rev-vdW-DF2": 0.83, "r²SCAN+rVV10 with spin–orbit coupling": 1.06}, "notes_on_the_results": {"caution": ["At the charge 0 the same atoms were 0.3 eV lower as another defect, in HSE06, which isn't counted. In HSE06 the charge 0 is never the lowest (negative U)."]}}, {"transition": "(+1/-1)", "from_the_vacuum_eV": {"HSE06": -4.38, "screened hybrid": -4.44, "r²SCAN+rVV10": -4.4, "rev-vdW-DF2": -4.43, "r²SCAN+rVV10 with spin–orbit coupling": -4.41}, "above_the_valence_band_eV": {"HSE06": 0.39, "screened hybrid": 0.64, "r²SCAN+rVV10": 0.25, "rev-vdW-DF2": 0.1, "r²SCAN+rVV10 with spin–orbit coupling": 0.23}, "below_the_conduction_band_eV": {"HSE06": 1.21, "screened hybrid": 1.55, "r²SCAN+rVV10": 1.14, "rev-vdW-DF2": 0.91, "r²SCAN+rVV10 with spin–orbit coupling": 1.07}}], "agreement_of_the_methods": "HSE06, r²SCAN+rVV10 and rev-vdW-DF2 agree on the sign of the formation energy from the elements, and span 0.45 eV, or 16% of the largest. HSE06, screened hybrid, r²SCAN+rVV10 and rev-vdW-DF2 agree on its charge at mid-gap. From the vacuum, the 4 functionals' (+1/0) levels span 0.21 eV, or 13% of HSE06's gap. From the vacuum, the 4 functionals' (0/-1) levels span 0.13 eV, or 8% of HSE06's gap. From the vacuum, the 4 functionals' (+1/-1) levels span 0.06 eV, or 4% of HSE06's gap.", "states": [{"charge": 1, "method": "HSE06", "net_spin_μB": 0, "structure": "One N lies 0.28 Å beyond the sheet's outer plane of atoms, bridging two atoms, with 1 Se at 1.83 Å and 2 Sn at 2.08 and 2.18 Å. Of the host's atoms, these have drawn together: Se–Sn from 3.37 to 2.79 Å and Se–Sn from 3.37 to 2.90 Å. Of the host's atoms, these have drawn apart: Se–Sn from 2.82 to 3.56 Å and Se–Sn from 2.82 to 3.67 Å. The sheet bends by 0.3 Å across the cell.", "Bader_charges_e": ["N -1.32"], "one_electron_levels_in_the_gap_eV": {"HSE06": ["1.31: empty, 50% on Sn, 43% on Se, 6% on N"], "r²SCAN+rVV10 with spin–orbit coupling": ["0.93 (×2): empty"]}, "charge_correction_eV": 0.43, "nearest_atoms": ["N 0.00 0.00 1.46", "Se 0.29 1.60 0.63", "Sn -1.63 -1.06 0.71", "Sn 1.89 -1.08 1.58", "Se 0.16 -3.15 1.13", "Se -3.40 1.07 1.06", "Se 2.41 -0.82 -1.14", "Sn 0.60 0.98 -2.05", "Se -1.57 -0.79 -1.85", "Sn -1.81 3.35 1.30"], "next_states_found": [{"higher_by_eV": {"HSE06": 0.15}, "net_spin_μB": 0, "structure": "One N lies 0.34 Å beyond the sheet's outer plane of atoms, bridging two atoms, with 1 Se at 1.85 Å and 2 Sn at 2.06 and 2.17 Å. Of the host's atoms, these have drawn together: Se–Sn from 3.37 to 2.93 Å and Se–Sn from 3.37 to 2.97 Å. The sheet bends by 0.2 Å across the cell."}]}, {"charge": 0, "method": "HSE06", "net_spin_μB": 1, "structure": "One N lies 0.32 Å beyond the sheet's outer plane of atoms, with 1 Se at 1.82 Å and 2 Sn at 2.15 and 2.17 Å. Of the host's atoms, these have drawn apart: Se–Sn from 2.82 to 3.45 Å.", "largest_moments_μB": ["Sn 0.22", "N 0.18", "Se 0.13", "Se 0.06", "Sn 0.06"], "Bader_charges_e": ["N -1.32"], "one_electron_levels_in_the_gap_eV": {"HSE06": ["0.60: down, empty, 44% on Sn, 43% on Se, 14% on N"], "r²SCAN+rVV10 with spin–orbit coupling": ["0.36: empty"]}, "nearest_atoms": ["N 0.00 0.00 1.68", "Se 0.10 1.55 0.75", "Sn -1.73 -1.21 1.27", "Sn 1.84 -1.15 1.61", "Se 0.08 -3.30 1.35", "Se 2.17 -0.91 -1.11", "Sn 0.23 0.84 -1.90", "Se -1.85 -0.89 -1.38", "Sn -2.07 3.36 1.42", "Sn 2.41 3.37 1.45"], "next_states_found": [{"higher_by_eV": {"HSE06": 0.08}, "net_spin_μB": 1, "structure": "One N lies 0.32 Å beyond the sheet's outer plane of atoms, with 1 Se at 1.81 Å and 2 Sn at 2.13 Å. Of the host's atoms, these have drawn together: Se–Sn from 3.37 to 2.96 Å (×2). Of the host's atoms, these have drawn apart: Se–Sn from 2.82 to 3.51 Å (×2). The sheet bends by 0.3 Å across the cell."}, {"higher_by_eV": {"HSE06": 0.1}, "net_spin_μB": 1, "structure": "One N lies 0.26 Å beyond the sheet's outer plane of atoms, with 1 Se at 1.82 Å and 2 Sn at 2.13 and 2.15 Å. Of the host's atoms, these have drawn together: Se–Sn from 3.37 to 2.73 Å, Se–Sn from 3.37 to 2.84 Å, Se–Sn from 3.37 to 2.87 Å, Se–Sn from 3.37 to 2.88 Å and Se–Sn from 3.37 to 2.90 Å, among others. Of the host's atoms, these have drawn apart: Se–Sn from 2.82 to 3.28 Å, Se–Sn from 2.82 to 3.29 Å, Se–Sn from 2.82 to 3.49 Å and Se–Sn from 2.82 to 3.66 Å."}]}, {"charge": -1, "method": "HSE06", "net_spin_μB": 0, "structure": "One N lies 0.34 Å beyond the sheet's outer plane of atoms, with 1 Se at 1.82 Å and 2 Sn at 2.13 Å. Of the host's atoms, these have drawn together: Se–Sn from 3.37 to 2.96 Å (×2). Of the host's atoms, these have drawn apart: Se–Sn from 2.82 to 3.51 Å (×2). The sheet bends by 0.2 Å across the cell.", "Bader_charges_e": ["N -1.41"], "one_electron_levels_in_the_gap_eV": {"HSE06": [], "r²SCAN+rVV10 with spin–orbit coupling": []}, "charge_correction_eV": 0.43, "nearest_atoms": ["N 0.00 0.00 1.89", "Se 0.00 1.53 0.91", "Sn -1.78 -1.16 1.83", "Sn 1.79 -1.16 1.83", "Se 0.00 -3.38 1.57", "Se 2.03 -0.97 -0.93", "Se -2.03 -0.97 -0.93", "Sn 0.00 0.68 -1.69", "Sn -2.22 3.31 1.52", "Sn 2.22 3.31 1.52"], "next_states_found": [{"higher_by_eV": {"HSE06": 0.13}, "net_spin_μB": 0, "structure": "One N lies 0.30 Å beyond the sheet's outer plane of atoms, with 1 Se at 1.82 Å and 2 Sn at 2.12 and 2.14 Å. Of the host's atoms, these have drawn together: Se–Sn from 3.37 to 2.74 Å, Se–Sn from 3.37 to 2.84 Å, Se–Sn from 3.37 to 2.87 Å, Se–Sn from 3.37 to 2.89 Å (×2) and Se–Sn from 3.37 to 2.90 Å, among others. Of the host's atoms, these have drawn apart: Se–Sn from 2.82 to 3.29 Å, Se–Sn from 2.82 to 3.30 Å, Se–Sn from 2.82 to 3.31 Å, Se–Sn from 2.82 to 3.46 Å and Se–Sn from 2.82 to 3.50 Å, among others. The sheet bends by 0.2 Å across the cell."}]}], "lowest_neutral_shapes_of_the_search": [{"method": "r²SCAN+rVV10, roughly, in the small cell", "above_the_lowest_eV": 0.0, "net_spin_μB": 1, "structure": "One N lies 0.33 Å beyond the sheet's outer plane of atoms, with 1 Se at 1.82 Å and 2 Sn at 2.17 Å."}, {"method": "r²SCAN+rVV10, roughly, in the small cell", "above_the_lowest_eV": 0.26, "net_spin_μB": 1, "structure": "One N lies 0.32 Å beyond the sheet's outer plane of atoms, with 1 Se at 1.82 Å and 2 Sn at 2.14 and 2.16 Å. Of the host's atoms, these have drawn together: Se–Sn from 3.36 to 2.85 Å and Se–Sn from 3.36 to 2.97 Å. Of the host's atoms, these have drawn apart: Se–Sn from 2.81 to 3.28 Å and Se–Sn from 2.81 to 3.50 Å."}, {"method": "r²SCAN+rVV10, roughly, in the small cell", "above_the_lowest_eV": 0.29, "net_spin_μB": 1, "structure": "One N lies 0.35 Å beyond the sheet's outer plane of atoms, with 1 Se at 1.81 Å and 2 Sn at 2.17 Å. Of the host's atoms, these have drawn apart: Se–Sn from 2.81 to 3.31 Å and Se–Sn from 2.81 to 3.32 Å."}, {"method": "r²SCAN+rVV10, roughly, in the small cell", "above_the_lowest_eV": 0.87, "net_spin_μB": 1, "structure": "One Sn lies 0.71 Å outwards and 1.05 Å sideways from a site of Sn, with 1 N at 2.14 Å and 2 Se at 2.79 Å. From it, that site's other neighbours are 1 Se at 3.13 Å. One N lies 1.08 Å beyond the sheet's outer plane of atoms, bridging two atoms, with 2 Sn at 2.01 and 2.14 Å."}], "the_same_neutral_atoms_as_another_defect": {"lower_by_eV": {"HSE06": 0.35, "r²SCAN+rVV10": 0.4}, "method": "HSE06", "net_spin_μB": 1, "structure": "One Se lies 0.81 Å outwards and 0.76 Å sideways from a site of Se, with 1 N at 1.87 Å and 2 Sn at 2.82 and 2.94 Å. From it, that site's other neighbours are 3 Sn at 3.19, 3.29 and 3.53 Å. One N lies 0.56 Å inwards and 0.49 Å sideways from a site of Se, with 1 Se at 1.87 Å and 3 Sn at 2.19, 2.30 and 2.34 Å. Around a taken site of Se, Sn–Sn has closed from 4.20 to 3.61 Å. The sheet bends by 0.2 Å across the cell."}, "run_times": ["r²SCAN+rVV10 single point in our DFT code (48 atoms): 23 s on 4 vCPUs (AMD EPYC).", "r²SCAN+rVV10 rough relaxations of the search, up to eight in turn, in our DFT code, 16 runs (49 atoms): 102 to 4,850 s each on 4 vCPUs (AMD EPYC 9755).", "relaxations with a learned potential, and not DFT (49 atoms): 5 s on one shared H100.", "r²SCAN+rVV10 single point in our DFT code, 5 runs (100 to 101 atoms): 50 to 385 s each on 16 vCPUs (AMD EPYC, AMD EPYC 9755).", "r²SCAN+rVV10 relaxation in our DFT code, 15 runs (101 atoms): 244 to 1,953 s each on 16 vCPUs (AMD EPYC 9755, Intel Xeon 6975P-C).", "HSE06 single point in our DFT code (100 atoms): 19 s on one H200.", "HSE06 relaxation in our DFT code, 12 runs (101 atoms): 17 to 46 s each on one H100.", "r²SCAN+rVV10 rough relaxations of the search, up to eight in turn, in our DFT code (49 atoms): 205 s on 16 vCPUs (AMD EPYC 9755).", "r²SCAN+rVV10 search for a lower electronic state in our DFT code, 4 runs (101 atoms): 377 to 746 s each on 16 vCPUs (AMD EPYC 9755).", "HSE06 search for a lower electronic state in our DFT code, 5 runs (101 atoms): 47 to 58 s each on one H100.", "screened hybrid single point in our DFT code (100 atoms): 42 s on one H200.", "screened hybrid single point with a search for a lower electronic state in our DFT code, 3 runs (101 atoms): 61 to 152 s each on one H100.", "rev-vdW-DF2 single point in our DFT code (100 atoms): 72 s on 16 vCPUs (Intel Xeon).", "rev-vdW-DF2 relaxation with a search for a lower electronic state in our DFT code, 3 runs (101 atoms): 254 to 1,259 s each on 16 vCPUs (AMD EPYC 9755, Intel Xeon 6975P-C).", "r²SCAN+rVV10 spin–orbit single point in our DFT code (100 atoms): 14 s on one H200.", "r²SCAN+rVV10 spin–orbit single point with a search for a lower electronic state in our DFT code, 3 runs (101 atoms): 16 to 42 s each on one H100."]}